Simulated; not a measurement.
{"series": "Responses to fields and strains: AlN with 4 Zn on cation sites and 4 X on cation sites, in a cell of 48 formula units, as a film at +2% strain", "what_changes": "the element X", "about": "These values are gathered from the members' own records, and the series may have further members that aren't given here. A pair of members is compared in the methods that have both. The methods disagree on it if two put it in opposite orders, each by more than any stated margin, and it's otherwise too close to tell if one is within that margin. Signs are counted likewise. A percentage is null where the mean size is within the margin. Agreement between methods doesn't show that they're right.", "quantities": [{"quantity": "the wurtzite phase's static permittivity along c", "methods_and_checks": ["DFT, for one domain at 0 K, from structures that the learned potential PET-MAD proposed. Each functional has its own relaxations. Against measurements, the static permittivity of stress-free cells in r²SCAN+rVV10 had errors of −35 to +15% (9 values) in AlN and its alloys."], "members": [{"member": "Ti", "r²SCAN+rVV10": 12.33, "r²SCAN": 12.34, "PBEsol": 13.39, "LDA": 13.08}, {"member": "Zr", "r²SCAN+rVV10": 12.35, "r²SCAN": 12.39, "PBEsol": 13.39, "LDA": 13.02}, {"member": "Hf", "r²SCAN+rVV10": 11.96, "r²SCAN": 12.0, "PBEsol": 12.94, "LDA": 12.58}, {"member": "Si", "r²SCAN+rVV10": 9.94, "r²SCAN": 9.96, "PBEsol": 10.72, "LDA": 10.42}], "agreement": {"margin": 0.05, "all methods": {"on_each_member's_sign": {"agree": 4, "disagree": 0}, "on_each_pair's_order": {"agree": 5, "disagree": 0, "too_close_to_tell": 1}}, "r²SCAN against r²SCAN+rVV10": {"on_each_member's_sign": {"agree": 4, "disagree": 0}, "on_each_pair's_order": {"agree": 5, "disagree": 0, "too_close_to_tell": 1}, "mean_difference": 0.0275, "mean_absolute_difference_as_percent_of_the_mean_size": 0.2, "mean_absolute_difference_in_changes_between_members_as_percent_of_their_mean_size": 1.4}, "PBEsol against r²SCAN+rVV10": {"on_each_member's_sign": {"agree": 4, "disagree": 0}, "on_each_pair's_order": {"agree": 5, "disagree": 0, "too_close_to_tell": 1}, "mean_difference": 0.965, "mean_absolute_difference_as_percent_of_the_mean_size": 8.3, "mean_absolute_difference_in_changes_between_members_as_percent_of_their_mean_size": 11.8}, "LDA against r²SCAN+rVV10": {"on_each_member's_sign": {"agree": 4, "disagree": 0}, "on_each_pair's_order": {"agree": 5, "disagree": 0, "too_close_to_tell": 1}, "mean_difference": 0.63, "mean_absolute_difference_as_percent_of_the_mean_size": 5.4, "mean_absolute_difference_in_changes_between_members_as_percent_of_their_mean_size": 11.3}}}, {"quantity": "the wurtzite phase's e33, in C/m²", "methods_and_checks": ["DFT, for one domain at 0 K, from structures that the learned potential PET-MAD proposed. Each functional has its own relaxations. Against measurements, the constants e of stress-free cells in r²SCAN+rVV10 had errors of −13 to +24% (14 values) in AlN and its alloys."], "members": [{"member": "Ti", "r²SCAN+rVV10": 2.24, "r²SCAN": 2.17, "PBEsol": 2.39, "LDA": 2.49}, {"member": "Zr", "r²SCAN+rVV10": 2.23, "r²SCAN": 2.16, "PBEsol": 2.38, "LDA": 2.47}, {"member": "Hf", "r²SCAN+rVV10": 2.23, "r²SCAN": 2.15, "PBEsol": 2.37, "LDA": 2.45}, {"member": "Si", "r²SCAN+rVV10": 1.79, "r²SCAN": 1.73, "PBEsol": 1.9, "LDA": 1.97}], "agreement": {"margin": 0.015, "all methods": {"on_each_member's_sign": {"agree": 4, "disagree": 0}, "on_each_pair's_order": {"agree": 3, "disagree": 0, "too_close_to_tell": 3}}, "r²SCAN against r²SCAN+rVV10": {"on_each_member's_sign": {"agree": 4, "disagree": 0}, "on_each_pair's_order": {"agree": 3, "disagree": 0, "too_close_to_tell": 3}, "mean_difference": -0.07, "mean_absolute_difference_as_percent_of_the_mean_size": 3.3, "mean_absolute_difference_in_changes_between_members_as_percent_of_their_mean_size": 4.4}, "PBEsol against r²SCAN+rVV10": {"on_each_member's_sign": {"agree": 4, "disagree": 0}, "on_each_pair's_order": {"agree": 3, "disagree": 0, "too_close_to_tell": 3}, "mean_difference": 0.137, "mean_absolute_difference_as_percent_of_the_mean_size": 6.5, "mean_absolute_difference_in_changes_between_members_as_percent_of_their_mean_size": 9.6}, "LDA against r²SCAN+rVV10": {"on_each_member's_sign": {"agree": 4, "disagree": 0}, "on_each_pair's_order": {"agree": 3, "disagree": 0, "too_close_to_tell": 3}, "mean_difference": 0.223, "mean_absolute_difference_as_percent_of_the_mean_size": 10.5, "mean_absolute_difference_in_changes_between_members_as_percent_of_their_mean_size": 17.0}}}, {"quantity": "the wurtzite phase's d33 with its plane clamped, in pm/V", "methods_and_checks": ["DFT, for one domain at 0 K, from structures that the learned potential PET-MAD proposed. Each functional has its own relaxations. Against measurements, the constants d of stress-free cells in r²SCAN+rVV10 had errors of −22 to +28% (9 values) in AlN and its alloys."], "members": [{"member": "Ti", "r²SCAN+rVV10": 8.19, "r²SCAN": 7.88, "PBEsol": 9.7, "LDA": 9.72}, {"member": "Zr", "r²SCAN+rVV10": 8.31, "r²SCAN": 8.0, "PBEsol": 9.83, "LDA": 9.78}, {"member": "Hf", "r²SCAN+rVV10": 8.3, "r²SCAN": 7.98, "PBEsol": 9.75, "LDA": 9.68}, {"member": "Si", "r²SCAN+rVV10": 5.53, "r²SCAN": 5.35, "PBEsol": 6.43, "LDA": 6.36}], "agreement": {"margin": 0.05, "all methods": {"on_each_member's_sign": {"agree": 4, "disagree": 0}, "on_each_pair's_order": {"agree": 4, "disagree": 0, "too_close_to_tell": 2}}, "r²SCAN against r²SCAN+rVV10": {"on_each_member's_sign": {"agree": 4, "disagree": 0}, "on_each_pair's_order": {"agree": 5, "disagree": 0, "too_close_to_tell": 1}, "mean_difference": -0.28, "mean_absolute_difference_as_percent_of_the_mean_size": 3.7, "mean_absolute_difference_in_changes_between_members_as_percent_of_their_mean_size": 5.0}, "PBEsol against r²SCAN+rVV10": {"on_each_member's_sign": {"agree": 4, "disagree": 0}, "on_each_pair's_order": {"agree": 4, "disagree": 0, "too_close_to_tell": 2}, "mean_difference": 1.34, "mean_absolute_difference_as_percent_of_the_mean_size": 17.7, "mean_absolute_difference_in_changes_between_members_as_percent_of_their_mean_size": 22.7}, "LDA against r²SCAN+rVV10": {"on_each_member's_sign": {"agree": 4, "disagree": 0}, "on_each_pair's_order": {"agree": 4, "disagree": 0, "too_close_to_tell": 2}, "mean_difference": 1.3, "mean_absolute_difference_as_percent_of_the_mean_size": 17.2, "mean_absolute_difference_in_changes_between_members_as_percent_of_their_mean_size": 25.9}}}, {"quantity": "the wurtzite phase's thickness coupling kt², in %", "methods_and_checks": ["DFT, for one domain at 0 K, from structures that the learned potential PET-MAD proposed. Each functional has its own relaxations. Against measurements, the coupling of stress-free cells in r²SCAN+rVV10 had errors of −4 to +94% (7 values) in AlN and its alloys."], "members": [{"member": "Ti", "r²SCAN+rVV10": 14.4, "r²SCAN": 13.5, "PBEsol": 16.4, "LDA": 17.3}, {"member": "Zr", "r²SCAN+rVV10": 14.5, "r²SCAN": 13.6, "PBEsol": 16.5, "LDA": 17.3}, {"member": "Hf", "r²SCAN+rVV10": 14.9, "r²SCAN": 13.9, "PBEsol": 16.8, "LDA": 17.6}, {"member": "Si", "r²SCAN+rVV10": 10.1, "r²SCAN": 9.5, "PBEsol": 11.4, "LDA": 12.0}], "agreement": {"margin": 0.15, "all methods": {"on_each_member's_sign": {"agree": 4, "disagree": 0}, "on_each_pair's_order": {"agree": 5, "disagree": 0, "too_close_to_tell": 1}}, "r²SCAN against r²SCAN+rVV10": {"on_each_member's_sign": {"agree": 4, "disagree": 0}, "on_each_pair's_order": {"agree": 5, "disagree": 0, "too_close_to_tell": 1}, "mean_difference": -0.85, "mean_absolute_difference_as_percent_of_the_mean_size": 6.3, "mean_absolute_difference_in_changes_between_members_as_percent_of_their_mean_size": 8.3}, "PBEsol against r²SCAN+rVV10": {"on_each_member's_sign": {"agree": 4, "disagree": 0}, "on_each_pair's_order": {"agree": 5, "disagree": 0, "too_close_to_tell": 1}, "mean_difference": 1.8, "mean_absolute_difference_as_percent_of_the_mean_size": 13.4, "mean_absolute_difference_in_changes_between_members_as_percent_of_their_mean_size": 15.2}, "LDA against r²SCAN+rVV10": {"on_each_member's_sign": {"agree": 4, "disagree": 0}, "on_each_pair's_order": {"agree": 5, "disagree": 0, "too_close_to_tell": 1}, "mean_difference": 2.58, "mean_absolute_difference_as_percent_of_the_mean_size": 19.1, "mean_absolute_difference_in_changes_between_members_as_percent_of_their_mean_size": 21.4}}}, {"quantity": "the wurtzite phase's C33, in GPa", "methods_and_checks": ["DFT, for one domain at 0 K, from structures that the learned potential PET-MAD proposed. Each functional has its own relaxations. Against measurements, the stiffness of stress-free cells in r²SCAN+rVV10 had errors of −16 to +14% (19 values) in AlN and its alloys."], "members": [{"member": "Ti", "r²SCAN+rVV10": 274.0, "r²SCAN": 275.0, "PBEsol": 247.0, "LDA": 256.0}, {"member": "Zr", "r²SCAN+rVV10": 269.0, "r²SCAN": 270.0, "PBEsol": 243.0, "LDA": 253.0}, {"member": "Hf", "r²SCAN+rVV10": 269.0, "r²SCAN": 270.0, "PBEsol": 243.0, "LDA": 253.0}, {"member": "Si", "r²SCAN+rVV10": 324.0, "r²SCAN": 324.0, "PBEsol": 296.0, "LDA": 310.0}], "agreement": {"margin": 1.5, "all methods": {"on_each_member's_sign": {"agree": 4, "disagree": 0}, "on_each_pair's_order": {"agree": 5, "disagree": 0, "too_close_to_tell": 1}}, "r²SCAN against r²SCAN+rVV10": {"on_each_member's_sign": {"agree": 4, "disagree": 0}, "on_each_pair's_order": {"agree": 5, "disagree": 0, "too_close_to_tell": 1}, "mean_difference": 0.75, "mean_absolute_difference_as_percent_of_the_mean_size": 0.3, "mean_absolute_difference_in_changes_between_members_as_percent_of_their_mean_size": 1.8}, "PBEsol against r²SCAN+rVV10": {"on_each_member's_sign": {"agree": 4, "disagree": 0}, "on_each_pair's_order": {"agree": 5, "disagree": 0, "too_close_to_tell": 1}, "mean_difference": -26.8, "mean_absolute_difference_as_percent_of_the_mean_size": 9.4, "mean_absolute_difference_in_changes_between_members_as_percent_of_their_mean_size": 4.1}, "LDA against r²SCAN+rVV10": {"on_each_member's_sign": {"agree": 4, "disagree": 0}, "on_each_pair's_order": {"agree": 5, "disagree": 0, "too_close_to_tell": 1}, "mean_difference": -16.0, "mean_absolute_difference_as_percent_of_the_mean_size": 5.6, "mean_absolute_difference_in_changes_between_members_as_percent_of_their_mean_size": 7.1}}}]}